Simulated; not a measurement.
{"reaction": "[Sr(C₆H₄O₂)(H₂O)₆] ⇌ [Sr(C₆H₄O₂)(OH)(H₂O)₅]⁻ + H⁺", "what": "Loss of a proton from Sr(II) with 1 × catecholate, at a net charge of 0", "ligand": {"name": "catecholate", "as_a_neutral_molecule": "C₆H₆O₂", "SMILES_without_its_movable_protons,_and_with_its_donors_numbered": "[O-:1]c1ccccc1[O-:2]"}, "about": "An equilibrium in water at 25 °C and infinite dilution, of the sort that decides what wet etches, cleans and polishes dissolve and keep in solution. A complex here has one central atom, and is given in its lowest form found, with whatever number of bound waters that has. Ions and ligands are crossed to fill series, so many of these species would really precipitate, polymerise or react further, or form too slowly to be seen, and none of that is considered.", "series": ["Loss of a proton from M(II) with 1 × catecholate, at a net charge of 0", "Loss of a proton from Sr(II) with 1 × L, at a net charge of 0", "Loss of a proton from Sr(II) with n × catecholate, at a net charge of +2 − 2n", "Loss of a proton from Sr(II) with 1 × catecholate, at a net charge of q"], "method": {"solvent": "There are two models of the water, both inside a continuum. The fuller one gives each solute 12 explicit outer waters, beyond any that are bound to its centre. The other has no outer waters. The continuum has no hydrogen bonds, and hydrates small or highly charged ions too weakly, so without outer waters a reaction that neutralises charge is often too favourable by many powers of ten.", "structures": "The learned potential OrbMol-v2, with a cheap continuum and corrections from DFT, searched the number of bound waters, the donors, the protons' places, the shape and the conformation. The lowest forms were then relaxed in B3LYP-D4 by PySCF, in C-PCM water with SMD's radii, with def2-SVP on H to F, def2-TZVP on heavier atoms (less the main groups' f functions), and diffuse functions on N, chalcogens and halogens. They were ranked by their free energy in ωB97M-V, the main method, less 8 kJ/mol for each bound water, which is our estimate of its gain from outer waters. The lowest was given outer waters, as were any close second and any likely form with one or two more bound waters, which may last only among outer ones. The lowest of those was then taken, by that method and the potential's vibrations, or by DFT's own where those were in doubt. It's used in every method. The model with no outer waters uses the form from which that cluster was begun, which needn't be its own lowest. Except under its clusters, a species is described below as it is with no outer waters.", "outer_waters": "The learned potential searched about 250 arrangements of the outer waters on that form, and B3LYP-D4 relaxed the whole of the likeliest cluster in which the solute keeps its protons and ligands. Its vibrations are from one-sided differences of DFT's forces, less the potential's estimate of their anharmonic error. A solute X has the chemical potential of X(H₂O)₁₂, less that of (H₂O)₁₂ at a twelfth of the liquid's concentration. One minimum so stands for the liquid's many arrangements. Bound waters may come off as it relaxes, which leaves more than 12 outer ones, and those further ones are subtracted at water's own chemical potential. The solute's conformation isn't searched again among the waters, so it may keep an inner hydrogen bond that they would really open. A free ligand, or an ion with only water's ligands, usually has the mean of two or three independent searches. Any CCSD(T) value with outer waters is ωB97M-V's, plus what CCSD(T) changes in the reaction without them, in which each proton is for this counted as H₃O⁺ less H₂O. There is none if a species has another form among the waters.", "free_energies": "All methods share the terms for nuclear motion: a rigid rotor with B3LYP-D4's unscaled harmonic vibrations, from differences of its forces, with Grimme's free-rotor entropy for modes under about 100 cm⁻¹. Small imaginary wavenumbers, which waters' nearly free turns often give, count as real. The terms include the spin's multiplicity and the symmetry number, which for a complex and its clusters is that of its donors on the nearest ideal polyhedron, halved if it's chiral and its ligand isn't. A linear complex has the whole molecule's, if that is larger. Other forms, conformers and orbital degeneracy aren't counted. Solutes are at 1 mol/L, and water is the pure liquid.", "energies": "Final energies are single points by PySCF, in the def2-TZVPD basis with density fitting, in SMD's continuum of water at 25 °C, with SMD18's radii for Br and I and at least 2 Å for each metal. Elements past Kr have def2's scalar-relativistic core potentials, and there is no other relativity, no spin–orbit coupling and no counterpoise correction. The second continuum is C-PCM, with 1.2 times the van der Waals radii (1.32 Å for H, and at least 2.4 Å for metals) and no surface tensions. The values in a vacuum are on the same structures. There most ions with two or more negative charges don't bind their last electrons, which only the basis holds in.", "water": "With outer waters, a water molecule's chemical potential is the step from (H₂O)₁₂ to (H₂O)₁₃, by the means of about 16 searches of each. Without them, it's that of one molecule in the continuum, at 55.34 mol/L.", "protons": "With outer waters, the proton's chemical potential is calculated, as the step from (H₂O)₁₂ to H⁺(H₂O)₁₂. Without them it isn't calculated: its hydration free energy is −1112.5 kJ/mol, which Tissandier and colleagues derived from measurements (as given by Kelly, Cramer and Truhlar, J. Phys. Chem. B 111, 408).", "properties": "Charges, spins and Wiberg's bond orders are of ωB97M-V's orbitals in SMD, in intrinsic atomic orbitals that are built on the free atoms' Hartree–Fock orbitals. The frontier levels are that calculation's too, where the lowest empty one is often a diffuse state, and the dipole is about the centre of mass.", "tests": "Of 464 species that were searched again with twice the starts, 13 came out over 14 kJ/mol lower with outer waters, which is 2.5 powers of ten in a constant, and 13 as much higher. The largest fall was 25 kJ/mol. Of 925 searches of outer waters on ions that had several, 1 ended over 25 kJ/mol above their middle one, or the lower of two. Such a stray is left out, but wouldn't be noticed in a complex with a ligand, which nearly always has only one. In 189 reactions with no outer waters, ωB97M-V/def2-QZVPPD was 2.9 kJ/mol from the main method on average (4.2% of their free energies' mean size). In 189 reactions with no outer waters, ωB97M-V by Psi4 was 0.9 kJ/mol from the main method on average (1.3% of their free energies' mean size).", "runs": "The runs below include those on rival forms, whose warnings needn't apply to the forms that are used."}, "doubts": ["Some of these results are doubtful; see the notes after them."], "results": [{"model": "with 12 outer waters", "equation": "[Sr(C₆H₄O₂)(H₂O)₆] ⇌ [Sr(C₆H₄O₂)(OH)(H₂O)₅]⁻ + H⁺", "known_error": "Against 183 pKa values of complexes and oxoacids that were measured, or follow from measured constants, ωB97M-V's values with 12 outer waters were 1.6 powers of ten off on average (26% of their mean size), with a mean error of −0.3. The other methods' average misses were: PBE0-D3(BJ) 2.2, r²SCAN-D4 2.6, CCSD(T) 2.1 (on 81). Between like-charged cases that differ only in the ion or the ligand, the 1548 changes were off by 55% of their measured mean size, and 90% of the 1221 of a power of ten or more had the right sign. Within one oxidation state, the 563 changes were off by 80% of their measured mean size, and 85% of the 362 of a power of ten or more had the right sign. The check of ωB97M-V, whose marks were 2 powers of ten, 50% and 85%, was missed. For the 50 with this case's charges, the mean error was −1.0, with a standard deviation of 2.2. For the 4 with this ion, the mean error was +0.3. Too few have this ligand to give an error for those.", "scatter": "Independent searches of one solute's outer waters scatter by about 6 kJ/mol, which here is a standard deviation of about 1.4 in the value.", "pKa": {"ωB97M-V": 14.4, "PBE0-D3(BJ)": 13.2, "r²SCAN-D4": 11.9}, "agreement": "The 3 methods agree in sign, and span 2.5, or 17% of ωB97M-V's value. They share the structures and the model of the water, whose errors aren't in that spread."}, {"model": "with no outer waters", "equation": "[Sr(C₆H₄O₂)(H₂O)₆] + H₂O ⇌ [Sr(C₆H₄O₂)(OH)(H₂O)₆]⁻ + H⁺", "known_error": "Against 184 pKa values of complexes and oxoacids that were measured, or follow from measured constants, ωB97M-V's values with no outer waters were 3.7 powers of ten off on average (61% of their mean size), with a mean error of −1.6. The other methods' average misses were: PBE0-D3(BJ) 3.7, r²SCAN-D4 3.6, LC-ωPBE-D3(BJ) 3.8, CCSD(T) 4.3 (on 98). Between like-charged cases that differ only in the ion or the ligand, the 1583 changes were off by 91% of their measured mean size, and 87% of the 1256 of a power of ten or more had the right sign. Within one oxidation state, the 564 changes were off by 118% of their measured mean size, and 85% of the 363 of a power of ten or more had the right sign. The check of ωB97M-V, whose marks were 2 powers of ten, 50% and 85%, was missed. For the 51 with this case's charges, the mean error was −1.4, with a standard deviation of 3.9. For the 4 with this ion, the mean error was −0.3. Too few have this ligand to give an error for those.", "pKa": {"ωB97M-V": 16.3, "PBE0-D3(BJ)": 18.3, "r²SCAN-D4": 15.9, "LC-ωPBE-D3(BJ)": 19.5}, "agreement": "The 4 methods agree in sign, and span 3.6, or 22% of ωB97M-V's value. They share the structures and the model of the water, whose errors aren't in that spread.", "in_another_continuum": {"ωB97M-V in C-PCM": 16.4}}], "free_energy's_parts_kJ_per_mol": {"ωB97M-V energy in a vacuum": 1261.3, "ωB97M-V SMD solvation": -46.5, "the protons' cited hydration": -1112.5, "B3LYP-D4 nuclear motion, with spin and symmetry": -8.9, "total with no outer waters": 93.3, "ωB97M-V change to the model with outer waters": -11.1, "total with 12 outer waters": 82.2}, "species": [{"species": "[Sr(C₆H₄O₂)(H₂O)₆]", "spin": "singlet", "coordination_number": 8, "shape": "distorted dodecahedral", "bonds_to_the_centre": [{"donor": "phenolic O of C₆H₄O₂", "B3LYP-D4_lengths_Å": [2.494, 2.645], "ωB97M-V_bond_orders": [0.06, 0.04]}, {"donor": "H₂O", "B3LYP-D4_lengths_Å": [2.577, 2.607, 2.63, 2.682, 2.717, 2.718], "ωB97M-V_bond_orders": [0.06, 0.05, 0.05, 0.04, 0.04, 0.04]}], "ωB97M-V_charges_e": {"Sr": 1.8, "C₆H₄O₂": -1.65, "H₂O, on average": -0.02}, "most_positive_proton": {"on": "O", "ωB97M-V_charge_e": 0.427, "B3LYP-D4_bond_length_Å": 0.97}, "ωB97M-V_levels_eV": {"highest filled": -7.061, "lowest empty": 0.414}, "ωB97M-V_dipole_D": 22.47, "ωB97M-V_SMD_solvation_energy_kJ_per_mol": -236.9, "B3LYP-D4_zero_point_energy_kJ_per_mol": 594.0, "symmetry_number": 0.5, "searched": {"relaxations by the learned potential": 528, "constitutions ranked by DFT": 82, "forms that DFT began to relax": 13}, "other_forms": [{"form": "[Sr(C₆H₄O₂)(H₂O)₇]", "spin": "singlet", "shape": "capped square antiprismatic", "donors": {"phenolic O of C₆H₄O₂": 2, "H₂O": 7}, "free_energy_above_it_with_no_outer_waters_kJ_per_mol": {"ωB97M-V": 3.7, "PBE0-D3(BJ)": 5.3, "r²SCAN-D4": 0.9, "LC-ωPBE-D3(BJ)": 7.1}}, {"form": "[Sr(C₆H₅O₂)(OH)(H₂O)₆]", "spin": "singlet", "shape": "capped square antiprismatic", "donors": {"phenolic O of C₆H₅O₂": 1, "phenolic OH of C₆H₅O₂": 1, "H₂O": 6, "OH": 1}, "the_ligands'_movable_protons_are_on": {"phenolic O, bound to the centre": 1}, "free_energy_above_it_with_no_outer_waters_kJ_per_mol": {"ωB97M-V": 28.8, "PBE0-D3(BJ)": 29.6, "r²SCAN-D4": 24.7, "LC-ωPBE-D3(BJ)": 31.7}}], "B3LYP-D4_harmonic_wavenumbers_cm⁻¹": "30i 25i 27 32 39 47 50 64 70 74 76 88 96 112 119 133 138 142 148 159 170 199 217 221 233 240 262 274 277 289 319 322 329 330 368 386 454 461 484 506 512 582 589 604 753 766 786 838 860 873 890 907 934 972 1047 1105 1139 1225 1279 1293 1335 1461 1507 1565 1574 1576 1576 1583 1586 1601 1618 3115 3141 3148 3153 3165 3173 3180 3762 3767 3771 3819 3821 3821 3837 3847 3850", "B3LYP-D4_atoms_Å": "Sr 0.000 0.000 0.000; O -1.809 0.409 1.667; C -2.990 0.896 1.286; C -3.979 1.284 2.210; C -5.222 1.790 1.797; C -5.501 1.919 0.435; C -4.530 1.540 -0.508; C -3.279 1.033 -0.119; O -2.346 0.674 -1.019; H -3.755 1.178 3.276; H -5.966 2.081 2.546; H -6.465 2.311 0.098; H -4.734 1.636 -1.579; O 0.456 1.533 2.198; O -1.772 -1.879 -0.842; O 2.561 0.484 -0.062; O 0.882 -2.115 1.179; O -0.381 2.398 -1.139; O 0.705 -0.424 -2.498; H -0.501 1.252 2.276; H 0.900 1.193 2.989; H -1.629 -2.323 -1.691; H -2.197 -1.000 -1.062; H 3.175 0.129 -0.723; H 3.111 0.694 0.709; H 0.323 -2.821 1.540; H 1.711 -2.165 1.679; H -1.255 1.934 -1.286; H -0.035 2.605 -2.020; H 0.130 -0.073 -3.195; H 0.936 -1.317 -2.799", "its_clusters_with_outer_waters": [{"hydrogen_bonds_given_to_the_outer_waters": 10, "hydrogen_bonds_taken_from_them": 8, "ωB97M-V_charge_on_them_e": -0.08, "B3LYP-D4_bonds_to_the_centre_Å": {"phenolic O of C₆H₄O₂": [2.532, 2.593], "H₂O": [2.65, 2.66, 2.66, 2.676, 2.747, 2.768]}, "ωB97M-V_chemical_potential_less_that_with_no_outer_waters_kJ_per_mol": -41.9}], "the_first_cluster's_B3LYP-D4_atoms_Å": "Sr 0.000 0.000 0.000; O -2.127 0.253 1.351; C -3.167 0.806 0.714; C -4.227 1.427 1.397; C -5.309 1.998 0.706; C -5.346 1.947 -0.689; C -4.299 1.325 -1.389; C -3.205 0.754 -0.718; O -2.194 0.158 -1.373; H -4.191 1.458 2.490; H -6.118 2.477 1.265; H -6.183 2.386 -1.238; H -4.320 1.273 -2.482; O 0.832 1.509 2.026; O 0.327 -2.505 -0.800; O 2.672 0.115 -0.083; O 0.357 -1.711 2.119; O -0.142 2.516 -0.852; O 0.813 0.065 -2.645; H 0.167 1.446 2.752; H 1.682 1.196 2.396; H 0.320 -2.639 -1.776; H -0.399 -3.049 -0.421; H 3.019 0.681 -0.809; H 3.091 0.399 0.757; H -0.055 -2.547 1.850; H 1.300 -1.945 2.300; H -0.503 2.519 -1.763; H 0.649 3.074 -0.883; H 0.133 0.610 -3.101; H 0.762 -0.825 -3.062; O -3.017 -2.331 -1.792; H -2.641 -2.859 -1.056; H -2.678 -1.400 -1.640; O -2.076 -3.060 -4.197; H -2.461 -2.799 -3.313; H -2.470 -2.447 -4.837; O -1.299 1.670 -3.251; H -1.910 1.872 -3.973; H -1.782 1.052 -2.602; O 3.121 1.478 -2.418; H 2.315 0.953 -2.656; H 3.827 1.141 -2.988; O 3.007 -2.281 2.480; H 3.133 -2.547 1.529; H 3.307 -3.024 3.024; O 0.474 -2.526 -3.541; H 1.097 -3.097 -4.013; H -0.433 -2.738 -3.893; O -1.839 -3.641 0.448; H -1.984 -4.576 0.657; H -2.227 -3.121 1.207; O -0.998 -1.506 4.505; H -0.561 -1.972 5.233; H -0.393 -1.591 3.728; O 3.364 0.434 2.588; H 3.363 -0.546 2.698; H 4.163 0.760 3.026; O -2.880 -2.066 2.362; H -2.401 -2.104 3.211; H -2.604 -1.177 1.980; O -1.358 1.202 3.682; H -1.226 0.380 4.194; H -1.743 0.869 2.814; O 3.047 -2.611 -0.199; H 2.096 -2.789 -0.377; H 3.078 -1.628 -0.268"}, {"species": "[Sr(C₆H₄O₂)(OH)(H₂O)₆]⁻", "spin": "singlet", "coordination_number": 9, "shape": "distorted capped square antiprismatic", "bonds_to_the_centre": [{"donor": "phenolic O of C₆H₄O₂", "B3LYP-D4_lengths_Å": [2.518, 2.686], "ωB97M-V_bond_orders": [0.06, 0.04]}, {"donor": "H₂O", "B3LYP-D4_lengths_Å": [2.649, 2.72, 2.734, 2.735, 2.743, 2.746], "ωB97M-V_bond_orders": [0.05, 0.04, 0.04, 0.04, 0.04, 0.04]}, {"donor": "OH", "B3LYP-D4_lengths_Å": [2.66], "ωB97M-V_bond_orders": [0.04]}], "ωB97M-V_charges_e": {"Sr": 1.79, "C₆H₄O₂": -1.65, "H₂O, on average": -0.07, "OH": -0.7}, "most_positive_proton": {"on": "O", "ωB97M-V_charge_e": 0.42, "B3LYP-D4_bond_length_Å": 0.97}, "ωB97M-V_levels_eV": {"highest filled": -6.998, "lowest empty": 0.547}, "ωB97M-V_dipole_D": 6.36, "ωB97M-V_SMD_solvation_energy_kJ_per_mol": -314.2, "B3LYP-D4_zero_point_energy_kJ_per_mol": 628.6, "symmetry_number": 0.5, "searched": {"relaxations by the learned potential": 176, "constitutions ranked by DFT": 21, "forms that DFT began to relax": 9}, "other_forms": [{"form": "[Sr(C₆H₄O₂)(OH)(H₂O)₄]⁻", "spin": "singlet", "shape": "capped trigonal prismatic", "donors": {"phenolic O of C₆H₄O₂": 2, "H₂O": 4, "OH": 1}, "free_energy_above_it_with_no_outer_waters_kJ_per_mol": {"ωB97M-V": 7.9, "PBE0-D3(BJ)": 6.7, "r²SCAN-D4": 15.4, "LC-ωPBE-D3(BJ)": 3.0}}], "B3LYP-D4_harmonic_wavenumbers_cm⁻¹": "19 29 42 51 55 60 66 71 73 79 88 103 108 117 124 134 145 152 154 170 199 217 236 239 266 273 276 293 296 306 312 316 321 333 354 378 387 451 468 487 512 524 530 555 583 591 605 753 767 788 845 864 871 892 904 934 972 1022 1035 1047 1105 1140 1226 1279 1296 1335 1461 1508 1574 1576 1578 1584 1587 1599 1607 1617 2761 2862 3078 3143 3148 3150 3154 3164 3179 3767 3820 3820 3820 3822 3822 3824 3845", "B3LYP-D4_atoms_Å": "Sr 0.000 0.000 0.000; O 1.437 -0.550 -1.993; C 1.302 0.089 -3.152; C 2.027 -0.274 -4.305; C 1.885 0.415 -5.520; C 1.005 1.496 -5.606; C 0.269 1.878 -4.472; C 0.392 1.203 -3.247; O -0.321 1.560 -2.162; H 2.717 -1.121 -4.230; H 2.467 0.103 -6.393; H 0.886 2.044 -6.545; H -0.427 2.722 -4.524; O -1.789 -1.295 1.631; O 1.144 2.461 -0.182; O 2.392 -0.493 1.249; O -2.075 -0.339 -1.748; O -1.778 1.820 0.739; O 0.351 -2.586 -0.817; O 0.276 -0.163 2.640; H -1.736 -2.258 1.711; H -1.061 -0.923 2.236; H 0.663 2.325 -1.051; H 2.086 2.476 -0.406; H 1.698 -0.393 1.987; H 2.718 -1.402 1.309; H -1.595 0.482 -2.060; H -2.951 -0.040 -1.465; H -2.020 2.490 0.081; H -2.624 1.499 1.086; H 0.996 -3.161 -0.380; H 0.875 -2.033 -1.465; H 0.183 0.603 3.224", "its_clusters_with_outer_waters": [{"its_form_in_this_cluster": {"form": "[Sr(C₆H₄O₂)(OH)(H₂O)₅]⁻", "spin": "singlet", "shape": "square antiprismatic", "donors": {"phenolic O of C₆H₄O₂": 2, "H₂O": 5, "OH": 1}}, "hydrogen_bonds_given_to_the_outer_waters": 8, "hydrogen_bonds_taken_from_them": 10, "ωB97M-V_charge_on_them_e": -0.42, "B3LYP-D4_bonds_to_the_centre_Å": {"phenolic O of C₆H₄O₂": [2.558, 2.564], "OH": [2.601], "H₂O": [2.651, 2.661, 2.7, 2.754, 2.82]}, "ωB97M-V_chemical_potential_less_that_with_no_outer_waters_kJ_per_mol": -51.1}], "the_first_cluster's_B3LYP-D4_atoms_Å": "Sr 0.000 0.000 0.000; O 1.492 -0.531 -2.017; C 1.764 0.473 -2.864; C 2.771 0.378 -3.840; C 3.046 1.441 -4.716; C 2.309 2.623 -4.626; C 1.298 2.739 -3.657; C 1.009 1.688 -2.773; O 0.054 1.785 -1.832; H 3.345 -0.551 -3.903; H 3.836 1.336 -5.465; H 2.513 3.458 -5.302; H 0.714 3.661 -3.573; O -1.964 -1.512 0.969; O 0.790 3.827 -0.208; O 2.614 0.769 0.724; O -1.821 -0.191 -2.057; O -1.762 1.843 0.728; O 1.180 -2.357 0.584; O 0.681 0.312 2.491; H -1.797 -2.434 0.656; H -1.824 -1.508 1.944; H 0.520 3.075 -0.800; H 1.767 3.757 -0.144; H 2.109 0.569 1.560; H 3.139 -0.020 0.489; H -1.240 0.568 -2.295; H -2.710 0.213 -1.922; H -1.951 2.428 -0.037; H -2.613 1.384 0.891; H 1.392 -2.347 1.550; H 2.058 -2.319 0.144; H 0.710 1.147 2.979; O -0.923 5.710 -1.121; H -0.210 5.132 -0.744; H -1.299 6.176 -0.359; O 1.224 -2.827 -3.264; H 1.688 -3.484 -2.725; H 1.366 -1.952 -2.784; O -4.158 1.264 -1.589; H -4.248 1.029 -0.641; H -3.592 2.065 -1.600; O 1.769 -1.948 3.243; H 2.730 -1.868 3.334; H 1.435 -1.014 3.063; O -1.468 -2.877 -2.696; H -0.518 -2.914 -2.968; H -1.629 -1.921 -2.525; O 3.490 -1.542 -0.700; H 4.166 -1.969 -1.244; H 2.807 -1.152 -1.335; O -4.097 0.236 1.033; H -4.127 0.382 2.008; H -3.467 -0.513 0.923; O -1.413 -0.835 3.550; H -1.110 -1.417 4.262; H -0.581 -0.369 3.189; O -1.066 -3.857 -0.143; H -0.181 -3.485 0.067; H -1.239 -3.563 -1.072; O -2.163 3.242 -1.724; H -1.308 2.759 -1.911; H -1.894 4.169 -1.551; O 3.510 3.226 -0.009; H 3.993 3.639 0.722; H 3.267 2.324 0.317; O -3.784 0.508 3.775; H -2.896 0.070 3.772; H -3.610 1.426 4.035"}], "notes_on_the_results": {"doubts": ["[Sr(C₆H₄O₂)(OH)(H₂O)₆]⁻: Other clusters with outer waters were dropped as DFT relaxed them (in 1 attempt, a hydroxide or hydronium ion split off), so any that lasted may be untypical."]}, "run_times": ["a search by a learned potential (OrbMol-v2, with a cheap continuum), with single points by B3LYP-D4 in C-PCM water in PySCF, 2 runs (3 to 37 atoms): 18 to 2,478 s each on 8 vCPUs (AMD EPYC).", "relaxation of the likeliest forms by B3LYP-D4 in C-PCM water, in PySCF, 4 runs (33 to 37 atoms): 260 to 2,827 s each on 16 vCPUs (AMD EPYC).", "a search by a learned potential (OrbMol-v2, with a cheap continuum), with single points and forces by B3LYP-D4 in C-PCM water in PySCF, 3 runs (33 to 37 atoms): 1,685 to 2,241 s each on 8 vCPUs (AMD EPYC).", "relaxation of the likeliest forms by B3LYP-D4 in C-PCM water, in PySCF (3 atoms): 17 s on 4 vCPUs (AMD EPYC).", "vibrations by B3LYP-D4 in C-PCM water, in PySCF (3 atoms): 5 s on 4 vCPUs (AMD EPYC).", "def2-TZVPD single points in PySCF, in four functionals in SMD water, and in ωB97M-V also in C-PCM and a vacuum (3 atoms): 11 s on 4 vCPUs (AMD EPYC).", "def2-TZVPD single points in PySCF, in four functionals in SMD water, and in ωB97M-V also in C-PCM and a vacuum, 9 runs (27 to 34 atoms): 695 to 1,532 s each on 8 vCPUs (AMD EPYC, Intel Xeon).", "vibrations by B3LYP-D4 in C-PCM water, in PySCF, 3 runs (33 to 34 atoms): 954 to 1,071 s each on 32 vCPUs (AMD EPYC).", "vibrations by B3LYP-D4 in C-PCM water, in PySCF, 2 runs (27 to 31 atoms): 1,245 to 1,268 s each on 16 vCPUs (AMD EPYC, Intel Xeon).", "a search of outer waters by a learned potential (OrbMol-v2, with a cheap continuum), 3 runs (67 to 70 atoms): 1,235 to 1,563 s each on 32 vCPUs (AMD EPYC, Intel Xeon).", "relaxation with outer waters by B3LYP-D4 in C-PCM water, in PySCF, 3 runs (67 to 70 atoms): 1,314 to 1,563 s each on 32 vCPUs (AMD EPYC, Intel Xeon).", "def2-TZVPD single points in PySCF, in three functionals in SMD water, 3 runs (67 to 70 atoms): 1,167 to 2,161 s each on 32 vCPUs (AMD EPYC, Intel Xeon).", "vibrations with outer waters by B3LYP-D4 in C-PCM water, in PySCF, 9 runs (67 to 69 atoms): 3,019 to 5,228 s each on 32 vCPUs (AMD EPYC, Intel Xeon)."]}